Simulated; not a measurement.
{"formula": "TiNbSi", "space_group": "P-62m", "property": "plasma frequency and Fermi velocity", "method": {"name": "r²SCAN", "program": "The DFT code and BoltzTraP2 26.3.1", "known_error": "In our tests on 28 metals, its plasma frequencies missed the measured ones by 13% in the median and were mostly too high, most of all in the magnets Fe and FeSn, at 1.7 and 2.6 times the measured."}, "notes": ["BoltzTraP2 interpolated the bands from 760 irreducible k-points. The sums over the Fermi surface are at 300 K, without spin–orbit coupling. The plasma frequency is Drude's, unscreened. All electrons are taken to have one mean free path λ, which isn't calculated. Correlations that make electrons heavier are left out."], "structure": {"cell": {"a": 6.799, "c": 3.561}, "sites": [["Ti", "3f", 0.253, 0, 0], ["Nb", "3g", 0.5861, 0, 0.5], ["Si", "1b", 0, 0, 0.5], ["Si", "2c", "1/3", "2/3", 0]], "relaxed_in": "r²SCAN", "starting_structure": "a calculated one from the Open Quantum Materials Database"}, "values": {"plasma_frequency_eV": 2.15, "rms_fermi_velocity_1e5_m_per_s": 2.31, "resistivity_times_mean_free_path_1e-16_ohm_m2": 25.6, "lowest_plasma_frequency_eV": 1.95, "highest_plasma_frequency_eV": 2.25, "resistivity_times_mean_free_path_along_best_axis_1e-16_ohm_m2": 23.2, "resistivity_times_mean_free_path_along_worst_axis_1e-16_ohm_m2": 32.7}, "ground_state": {"method": "r²SCAN", "program": "dft", "energy_above_hull_meV_per_atom": 0, "magnetic_order": "none"}, "notes_on_the_results": {"notes": ["The plasma frequency is 2.25 eV in the ab plane and 1.95 along c, with a root mean square of 2.15. On their own k-mesh, these sums have 0.53 states per eV and atom at the Fermi level.", "The resistivity times λ is 23.2 × 10⁻¹⁶ Ω m² in the ab plane and 32.7 along c, with a harmonic mean of 25.6."]}, "run_times": {"this_property": ["r²SCAN single point with band energies, 2 runs (9 atoms, 396 k-points): 19 s (bands at 56 k-points) and 23 s (bands at 140 k-points) on 4 vCPUs (AMD EPYC).", "r²SCAN single point with band energies, 5 runs (9 atoms, 396 k-points): from 10 s (bands at 336 k-points) to 18 s (bands at 320 k-points) on 16 vCPUs (AMD EPYC), summing to 71 s.", "BoltzTraP2, band interpolation and Boltzmann transport, 4 runs (9 atoms, 6 bands): from 3 s (56 irreducible k-points) to 7 s (760 irreducible k-points) on 4 vCPUs (AMD EPYC), summing to 18 s.", "Together these used 23 vCPU-minutes."]}}